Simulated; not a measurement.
{"formula": "Sr3B6O11(OH)2", "space_group": "P-1", "property": "orbital make-up of the electronic states", "method": {"name": "r²SCAN, with Löwdin's projections of the states", "program": "our DFT code", "known_error": "In our tests on 61 crystals, our DFT code and VASP agreed within 0.05 eV on a centre and 1 point on a share nine times in ten, but another choice of orbitals often changes a share by 10 to 60% of itself, and typically moves a centre by 0.1 eV, or by 0.3 for an early metal's d and 0.7 for a metal's p."}, "notes": ["Our DFT code projects the states on free atoms' orbitals, made orthogonal by Löwdin's method, and our own script averages over energy, so counts and shares are approximate.", "A shell's centre is the mean energy of the middle 80% of its filled states, over all its element's atoms, and its marks are the means around their 10% and 90% points. Its count includes its share of the bonds, so a formally empty shell has one too.", "What a shell has below the lowest energy that is counted, as in the 2s bands of N, O and F, is left out, so its count can be short.", "Energies are from the valence-band top, and states are counted down to −12 eV. A shell may have gaps between its marks, so its centre is a mean and needn't be a level. Weight in a distant band can pull a mark far out, and the centre too.", "The shares of the highest filled and the lowest empty state are means over any states that are degenerate with them. Those within 0.3 eV can differ, since a flatter band nearby can outweigh that state.", "The empty d shell of Sr is projected on for the shares, and not for the counts.", "The d shell of Sr is wide enough to take in part of the neighbours' states, so its weight in the filled states can be too high.", "The remaining notes are on the crystal's structure and ground state.", "The gap in r²SCAN is typically 20 to 30% too narrow, by our tests."], "caution": "Some of these results are doubtful; see the notes after them.", "values": {"filled_shells": {"H 1s": {"electrons_per_atom": 0.4, "centre_eV": -6.5, "lower_mark_eV": -8.4, "upper_mark_eV": -3.3}, "B 2p": {"electrons_per_atom": 1.1, "centre_eV": -5.16, "lower_mark_eV": -7.5, "upper_mark_eV": -2.5}, "O 2p": {"electrons_per_atom": 5.0, "centre_eV": -2.95, "lower_mark_eV": -7.0, "upper_mark_eV": -0.6}}, "shares_within_0.3_eV_of_the_valence_band_top_percent": {"O 2p": 96, "Sr 4d": 1, "B 2p": 1, "the rest": 2}, "shares_within_0.3_eV_of_the_conduction_band_bottom_percent": {"Sr 4d": 20, "O 2p": 5, "H 1s": 2, "B 2p": 1, "the rest": 72}, "shares_of_the_highest_filled_state_percent": {"O 2p": 97, "Sr 4d": 1, "the rest": 1}, "shares_of_the_lowest_empty_state_percent": {"Sr 4d": 15, "O 2p": 3, "H 1s": 2, "B 2p": 1, "the rest": 79}}, "structure": {"cell": {"a": 6.623, "b": 6.671, "c": 11.392, "alpha": 91.07, "beta": 94.46, "gamma": 93.24}, "sites": [["Sr", "2i", 0.0679, 0.3781, 0.2648], ["Sr", "2i", 0.3214, 0.2367, 0.9724], ["Sr", "2i", 0.3753, 0.7267, 0.4784], ["H", "2i", 0.2536, 0.6574, 0.9048], ["H", "2i", 0.486, 0.3577, 0.7454], ["B", "2i", 0.0531, 0.8541, 0.2766], ["B", "2i", 0.1158, 0.7795, 0.0652], ["B", "2i", 0.1767, 0.2361, 0.5596], ["B", "2i", 0.2646, 0.966, 0.7021], ["B", "2i", 0.3813, 0.979, 0.2016], ["B", "2i", 0.4595, 0.6613, 0.7719], ["O", "2i", 0.0121, 0.2752, 0.6253], ["O", "2i", 0.0114, 0.7287, 0.1639], ["O", "2i", 0.0346, 0.7247, 0.9575], ["O", "2i", 0.0584, 0.97, 0.7313], ["O", "2i", 0.2418, 0.3621, 0.4785], ["O", "2i", 0.2693, 0.8974, 0.2954], ["O", "2i", 0.2835, 0.0628, 0.5835], ["O", "2i", 0.3004, 0.8913, 0.0827], ["O", "2i", 0.3096, 0.7514, 0.6915], ["O", "2i", 0.3673, 0.1988, 0.1952], ["O", "2i", 0.3726, 0.5858, 0.8818], ["O", "2i", 0.4075, 0.0739, 0.7874], ["O", "2i", 0.4597, 0.5171, 0.2851]], "relaxed_in": "r²SCAN", "starting_structure": "a measured one from the Crystallography Open Database"}, "ground_state": {"method": "r²SCAN", "program": "our DFT code", "energy_above_hull_meV_per_atom": 0, "magnetic_order": "none"}, "notes_on_the_results": {"notes": ["The rest of the states lies in shells that aren't named, such as most elements' outer s, or in no orbital, as between the atoms. At the conduction-band bottom it is so large that the named shells are a poor description. Most metals' empty p shells aren't projected on, so their neighbours' counts and shares take in part of that weight."]}, "run_times": {"this_property": ["Our DFT code, r²SCAN single point with density of states, 2 runs (48 atoms, 48 k-points, 405-point k-mesh for the density of states): 2.7 min each on 16 vCPUs (AMD EPYC).", "Of these, the runs added for the analysis of the shells (methods run: r²SCAN) used 44 vCPU-minutes.", "Of these, the runs added for the analysis of the band edges (methods run: r²SCAN) used 43 vCPU-minutes.", "A calculation may also rest on runs that weren't added for it."]}}